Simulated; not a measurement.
{"formula": "FeTe3O7Cl", "space_group": "P2_1/c", "property": "magnetic ground state among collinear orders", "method": {"name": "r²SCAN+U+rVV10 (U = 2.5 eV on Fe)", "program": "dft", "known_error": "On oxides and halides with a U in our tests, it told rightly whether a magnet has a net moment or is an antiferromagnet in 158 of 184, missed measured ordered moments by 0.3 μB on average, and gave an order to 10 of 11 that really have none. Its competing phases and elements may have used any of our builds. Put on one zero, their energies agreed within 0.13 meV per atom in nine of ten, but about one magnetic run in fifty ended in another state."}, "notes": ["The moments are spins alone, and a site's is that within a sphere whose radius is about 0.4 of its atom's shortest bond.", "A label such as O3 counts that element's sites, in the structure's order.", "The values with spin–orbit coupling rest on a further run, with no atom moved and the spins started along c. All the others leave it out.", "In our tests on oxides, the gap in r²SCAN with a U missed measured ones by 0.5 eV on average, and was about as often too wide as too narrow."], "caution": "Some of these results are doubtful; see the notes after them.", "values": {"magnetic_order": "antiferromagnetic", "kind_of_order_is_decided_in_this_method": true, "net_moment_μB_per_formula_unit": 0.0, "site_moments_μB": {"Fe": [3.84, -3.84], "O3": [0.08, -0.08], "O4": [0.12, -0.12], "O5": [0.15, -0.15]}, "with_spin_orbit": {"sizes_of_spin_moments_μB": {"Fe": 3.83, "O": {"from": 0.0, "to": 0.15}}}, "without_it_on_the_same_k_points": {"sizes_of_spin_moments_μB": {"Fe": 3.84, "O": {"from": 0.0, "to": 0.15}}}, "list_of_orders": [{"order": "spins opposed in all of the Fe–Fe pairs at 3.21 Å, none at 5.71 Å and none at 8.51 Å", "energy_meV_per_magnetic_atom": -21}, {"order": "the ground state's order (spins opposed in all of the Fe–Fe pairs at 3.21 Å, none at 5.71 Å and all at 8.51 Å)", "energy_meV_per_magnetic_atom": -21}, {"order": "spins opposed in all of the Fe–Fe pairs at 3.21 Å, half at 5.71 Å and half at 8.51 Å", "energy_meV_per_magnetic_atom": -21}, {"order": "spins opposed in all of the Fe–Fe pairs at 3.21 Å, all at 5.71 Å and none at 8.51 Å", "energy_meV_per_magnetic_atom": -21}, {"order": "parallel spins", "energy_meV_per_magnetic_atom": 0}]}, "structure": {"cell": {"a": 10.734, "b": 7.35, "c": 10.841, "beta": 110.93}, "sites": [["Fe", "4e", 0.1182, 0.13, 0.0902], ["Te", "4e", 0.1019, 0.0059, 0.767], ["Te", "4e", 0.2441, 0.0258, 0.4362], ["Te", "4e", 0.3839, 0.602, 0.5836], ["Cl", "4e", 0.4924, 0.2164, 0.6212], ["O", "4e", 0.0426, 0.0051, 0.9126], ["O", "4e", 0.0913, 0.6096, 0.8348], ["O", "4e", 0.1352, 0.2404, 0.2651], ["O", "4e", 0.1509, 0.1404, 0.5316], ["O", "4e", 0.2748, 0.5016, 0.6673], ["O", "4e", 0.2895, 0.5074, 0.412], ["O", "4e", 0.2906, 0.6703, 0.0678]], "relaxed_in": "r²SCAN+U+rVV10 (U = 2.5 eV on Fe)", "starting_structure": "a calculated one from the Materials Project"}, "ground_state": {"method": "r²SCAN+U+rVV10", "program": "dft", "energy_above_hull_meV_per_atom": 10}, "notes_on_the_results": {"notes": ["By their coarse meshes of k-points, the list's energies can be several meV off.", "Spins are opposed in all of the Fe–Fe pairs at 3.22 Å. The spins form alternating (100) layers, 2.4 to 7.7 Å apart.", "This is the lowest state found from 12 collinear starts. The list's distances and energies, per Fe, are from rougher runs with fewer k-points, on the structure relaxed from parallel spins. With the two compared states relaxed and with the full k-points, this state lies 22 meV per Fe below parallel spins. The list leaves out further states, from −21 up."]}}